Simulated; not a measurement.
{"formula": "AlSiP3", "space_group": "Pnma", "property": "band gap under pressure", "method": {"name": "r²SCAN, from cells of slightly less and more volume with the shape and atoms relaxed, at 0 K", "program": "dft", "known_error": "In our tests of r²SCAN on nine mostly stiff crystals without moments, the gap's dE/d ln V was on average 1.0 eV from the measured one and its dE/dP 7 meV per GPa, though a soft crystal's error per GPa can be many times that."}, "values": {"gap_slope_with_pressure_meV_per_GPa": -17.6, "gap_slope_with_log_volume_eV": 1.6, "least_direct_gap_slope_with_log_volume_eV": 1.92, "hydrostatic_bulk_modulus_GPa": 90.9}, "structure": {"cell": {"a": 5.886, "b": 9.886, "c": 6.114}, "sites": [["Al", "4a", 0, 0, 0], ["Si", "4c", 0.0001, 0.25, 0.4378], ["P", "4c", 0.1136, 0.25, 0.0878], ["P", "8d", 0.1101, 0.0588, 0.6068]], "relaxed_in": "r²SCAN", "starting_structure": "a measured one from the Crystallography Open Database"}, "ground_state": {"method": "r²SCAN", "program": "dft", "energy_above_hull_meV_per_atom": 12, "band_gap_eV": 0.52, "magnetic_order": "none"}, "notes_on_the_results": {"notes": ["With 2% less and more volume (steps of 0.02 in ln V), and the shape and atoms relaxed, the pressure changes by +1.90 and −1.73 GPa, which is a bulk modulus of 90.9 GPa. Each 1% of volume changes a by 0.27%, b by 0.29% and c by 0.43%.", "The r²SCAN gap changes by −33 meV when squeezed and by +31 meV when stretched, so dE/d ln V is 1.60 eV and dE/dP is −17.6 meV per GPa.", "The least direct gap changes by −39 meV when squeezed and by +38 meV when stretched, so its dE/d ln V is 1.92 eV and its dE/dP is −21.2 meV per GPa.", "The remaining notes are on the crystal's structure and ground state.", "At its size, the gap in r²SCAN is typically 20 to 40% too narrow, by our tests, and can be under half the real one."]}, "run_times": {"this_property": ["r²SCAN relaxation in a fixed cell, 6 runs (20 atoms, 120 k-points): from 9 s (2 steps) to 15 s (4 steps) on 16 vCPUs, summing to 76 s.", "r²SCAN single point with band energies, 3 runs (20 atoms, bands at 78 k-points): from 9 s (72 k-points) to 13 s (64 k-points) on 16 vCPUs (AMD EPYC), summing to 32 s.", "Together these used 29 vCPU-minutes."]}}